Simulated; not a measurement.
{"material": "amorphous Ga₀.₆Al₀.₄O₁.₀₉N₀.₂₇ on Si", "family": "amorphous insulators on silicon, germanium and other cubic channels", "design": {"channel": "Si", "host": "Ga", "guest": "Al", "share": 0.4, "nitrogen": 0.2}, "what": "one periodic stack of amorphous Ga₀.₆Al₀.₄O₁.₀₉N₀.₂₇ and Si(001), with two interfaces", "formula": "Al24Ga36N20O76Si88", "method": "A stack is periodic, with two abrupt interfaces on Si(001), and has no native oxide, interlayer, hydrogen or fixed charge. The insulator has just enough extra anions to take the electrons of the faces' cut bonds. The insulator was melted and quenched between the faces by the learned potential PET-MAD, with every mass set to 25 u, under restraints that keep the channel whole, its back bonds free of anions, the anions apart and the film unpolarised. Then r²SCAN relaxed it for up to about eight steps at one k-point, with the channel's inner planes held, and lined up the two sides by the potentials at their atoms. The insulator's edges are medians over 6 cells of the glass alone, which PET-MAD quenched and r²SCAN relaxed. They are from PBE0 with 1/ε∞ of exact exchange, in one snapshot of PET-MAD's zero-point and 300 K vibrations. The channel's edges are HSE06's at r²SCAN's lattice, with the valence edge raised as spin–orbit coupling raises r²SCAN's. The code is our DFT code, but for the channel's lattice and spin–orbit shift and the glass's ε∞, which are VASP's.", "check_against_measurements": {"summary": "This method failed its check, against internal photoemission from one group on 12 channels and photoemission from seven groups on silicon. Between channels, a change in the insulator's conduction edge over the channel's valence edge was 0.68 eV off (root mean square), where 0.5 was allowed and predicting no change gives 0.70. A change of insulator was 0.69 eV off for electrons, against 0.64, and 0.87 for holes, against 0.92. Without silica, both were about twice as far off as predicting no change. Against internal photoemission, the conduction edges of insulators other than silica lay 0.5 eV too low on silicon, on average, and 0.5 eV too high on germanium. Barriers for holes were 0.7 eV too high on average, and Al₂O₃'s and HfO₂'s on silicon 0.9 to 2.3 eV too high. Nine of the alloy channels weren't compared, SiGe among them. The channel's gap, which the barrier for electrons subtracts, is unchecked, as are the density, the permittivity and the bonds.", "properties": {}}, "caveats": ["The potential feels no long-range field, and it sets where the ions near the interface end up, and so the interface's dipole. Melting eight pairs again in r²SCAN moved their mean barriers by up to 0.7 eV, and the standard errors leave that out.", "A stack has a gap if r²SCAN gives it over 0.3 eV at its one k-point. The others are averaged in, and the mean is unsound if they are the majority.", "By our own rule, a cell is partly crystallised if its cations' strongest Bragg peak is over half a perfect crystal's. Glassy ones have 0.15 to 0.4 of it, and some lie between.", "The hybrid's gaps of these glasses can miss those of real films by about 2 eV either way. Silica's is 9.9 eV against a measured 8.9 (Afanas'ev and Stesmans, 2000)."], "this_stack": {"electron_barrier_ev": null, "hole_barrier_ev": null, "r2scan_gap_at_one_k_point_ev": 0.086}, "mean_of_all_stacks": {"electron_barrier_ev": null, "hole_barrier_ev": null, "percent_with_a_gap": 10.0}, "partly_crystallised": false, "strongest_bragg_peak_of_the_cations": 0.169, "mean_atom_of_the_channel_faces": {"bonds_to_insulator_anions": 2.0, "bonds_to_insulator_cations": 0.062, "bonds_along_the_face": 0.0, "share_with_under_four_bonds": 0.0}, "largest_force_left_ev_angstrom": 0.101, "quench_ps": 14.1, "structure_from_learned_potential": {"lattice_angstrom": [[10.88, 0.0, 0.0], [0.0, 10.88, 0.0], [0.0, 0.0, 31.918]], "sites_fractional": [["Si", 0.0093, 0.0368, 0.4237], ["Si", 0.2405, 0.2177, 0.4331], ["Si", 0.9743, 0.4871, 0.4276], ["Si", 0.2652, 0.7717, 0.4215], ["Si", 0.4781, 0.9683, 0.4296], ["Si", 0.7612, 0.2704, 0.4335], ["Si", 0.5177, 0.5153, 0.4216], ["Si", 0.7307, 0.7166, 0.4297], ["Si", 0.1343, 0.377, 0.3904], ["Si", 0.3789, 0.119, 0.3862], ["Si", 0.1174, 0.882, 0.3837], ["Si", 0.377, 0.6287, 0.3813], ["Si", 0.626, 0.3685, 0.3842], ["Si", 0.8656, 0.1381, 0.3832], ["Si", 0.6275, 0.8683, 0.3872], ["Si", 0.8718, 0.6242, 0.3829], ["Si", 0.003, 0.2574, 0.3429], ["Si", 0.2496, 0.0015, 0.3413], ["Si", 0.9987, 0.7505, 0.3415], ["Si", 0.2493, 0.4989, 0.3423], ["Si", 0.4986, 0.2466, 0.3422], ["Si", 0.7481, 0.9993, 0.343], ["Si", 0.5039, 0.7532, 0.3404], ["Si", 0.749, 0.4956, 0.341], ["Si", 0.125, 0.125, 0.2982], ["Si", 0.375, 0.375, 0.2982], ["Si", 0.125, 0.625, 0.2982], ["Si", 0.375, 0.875, 0.2982], ["Si", 0.625, 0.125, 0.2982], ["Si", 0.875, 0.375, 0.2982], ["Si", 0.625, 0.625, 0.2982], ["Si", 0.875, 0.875, 0.2982], ["Si", 0.0, 0.0, 0.2556], ["Si", 0.25, 0.25, 0.2556], ["Si", 0.0, 0.5, 0.2556], ["Si", 0.25, 0.75, 0.2556], ["Si", 0.5, 0.0, 0.2556], ["Si", 0.75, 0.25, 0.2556], ["Si", 0.5, 0.5, 0.2556], ["Si", 0.75, 0.75, 0.2556], ["Si", 0.125, 0.375, 0.213], ["Si", 0.375, 0.125, 0.213], ["Si", 0.125, 0.875, 0.213], ["Si", 0.375, 0.625, 0.213], ["Si", 0.625, 0.375, 0.213], ["Si", 0.875, 0.125, 0.213], ["Si", 0.625, 0.875, 0.213], ["Si", 0.875, 0.625, 0.213], ["Si", 0.0, 0.25, 0.1704], ["Si", 0.25, 0.0, 0.1704], ["Si", 0.0, 0.75, 0.1704], ["Si", 0.25, 0.5, 0.1704], ["Si", 0.5, 0.25, 0.1704], ["Si", 0.75, 0.0, 0.1704], ["Si", 0.5, 0.75, 0.1704], ["Si", 0.75, 0.5, 0.1704], ["Si", 0.125, 0.125, 0.1278], ["Si", 0.375, 0.375, 0.1278], ["Si", 0.125, 0.625, 0.1278], ["Si", 0.375, 0.875, 0.1278], ["Si", 0.625, 0.125, 0.1278], ["Si", 0.875, 0.375, 0.1278], ["Si", 0.625, 0.625, 0.1278], ["Si", 0.875, 0.875, 0.1278], ["Si", 0.0015, 0.9976, 0.0837], ["Si", 0.2563, 0.2433, 0.0855], ["Si", 0.0072, 0.4952, 0.0853], ["Si", 0.2512, 0.746, 0.0832], ["Si", 0.5075, 0.9962, 0.0846], ["Si", 0.7482, 0.2443, 0.0842], ["Si", 0.5054, 0.4942, 0.083], ["Si", 0.7508, 0.7459, 0.0857], ["Si", 0.1331, 0.3657, 0.0427], ["Si", 0.3863, 0.124, 0.0425], ["Si", 0.1287, 0.8752, 0.0398], ["Si", 0.3753, 0.6139, 0.0404], ["Si", 0.6266, 0.3626, 0.0382], ["Si", 0.8621, 0.1091, 0.041], ["Si", 0.6269, 0.8645, 0.0415], ["Si", 0.878, 0.6198, 0.0449], ["Si", 0.9786, 0.2559, 0.0069], ["Si", 0.283, 0.9829, 0.9995], ["Si", 0.9821, 0.7591, 0.0016], ["Si", 0.278, 0.464, 0.997], ["Si", 0.4862, 0.2531, 0.9909], ["Si", 0.7647, 0.9575, 0.9924], ["Si", 0.4806, 0.7586, 0.999], ["Si", 0.7807, 0.4719, 0.0022], ["Al", 0.1133, 0.8915, 0.5446], ["O", 0.6982, 0.0119, 0.7308], ["Ga", 0.9763, 0.8012, 0.785], ["Ga", 0.2217, 0.6326, 0.7515], ["O", 0.4453, 0.9738, 0.8054], ["Al", 0.3774, 0.4897, 0.8323], ["O", 0.2668, 0.5082, 0.527], ["O", 0.7208, 0.3831, 0.7883], ["O", 0.6255, 0.6103, 0.4378], ["Al", 0.4086, 0.7658, 0.5431], ["O", 0.6592, 0.7414, 0.8824], ["Al", 0.0474, 0.0863, 0.7858], ["Al", 0.2191, 0.2187, 0.8554], ["O", 0.2226, 0.5126, 0.9531], ["Al", 0.8145, 0.1468, 0.5243], ["O", 0.2017, 0.6878, 0.6341], ["O", 0.1405, 0.4578, 0.7534], ["N", 0.1853, 0.9605, 0.6642], ["O", 0.1259, 0.6619, 0.8809], ["N", 0.0001, 0.5367, 0.4838], ["O", 0.0629, 0.8745, 0.5983], ["O", 0.4474, 0.0271, 0.7096], ["O", 0.4519, 0.4493, 0.4614], ["Ga", 0.8441, 0.5102, 0.5832], ["O", 0.7916, 0.5004, 0.862], ["Al", 0.7041, 0.8543, 0.7508], ["O", 0.6648, 0.8101, 0.6358], ["N", 0.9288, 0.7179, 0.657], ["Al", 0.4087, 0.0794, 0.9208], ["N", 0.0254, 0.4623, 0.5953], ["Ga", 0.3418, 0.1972, 0.5322], ["N", 0.722, 0.5419, 0.6273], ["Ga", 0.8791, 0.345, 0.7784], ["O", 0.3844, 0.8869, 0.627], ["O", 0.0393, 0.9445, 0.8141], ["Ga", 0.8706, 0.0384, 0.7256], ["Ga", 0.3516, 0.0185, 0.662], ["O", 0.2961, 0.55, 0.7057], ["Al", 0.2644, 0.689, 0.8548], ["Ga", 0.0816, 0.1083, 0.6682], ["Al", 0.6534, 0.4748, 0.8294], ["O", 0.6187, 0.2712, 0.7122], ["N", 0.594, 0.501, 0.7158], ["Ga", 0.2336, 0.3793, 0.7124], ["O", 0.038, 0.9429, 0.9045], ["Ga", 0.9707, 0.6142, 0.7101], ["Ga", 0.0825, 0.1798, 0.5615], ["N", 0.2658, 0.0499, 0.9516], ["Al", 0.3594, 0.9555, 0.8522], ["Ga", 0.0429, 0.6149, 0.6269], ["Ga", 0.5495, 0.6666, 0.7074], ["O", 0.9873, 0.4072, 0.8203], ["Al", 0.43, 0.5254, 0.5083], ["N", 0.9098, 0.0394, 0.6663], ["O", 0.2776, 0.6047, 0.8062], ["N", 0.7062, 0.9789, 0.9437], ["Ga", 0.5122, 0.3729, 0.7461], ["Ga", 0.9517, 0.5521, 0.8542], ["Ga", 0.598, 0.9862, 0.8405], ["O", 0.0934, 0.208, 0.8886], ["O", 0.5033, 0.4414, 0.8038], ["O", 0.2392, 0.8469, 0.8506], ["N", 0.5364, 0.7264, 0.9512], ["O", 0.9276, 0.0156, 0.4656], ["Ga", 0.6309, 0.3106, 0.5266], ["Al", 0.7484, 0.7392, 0.8368], ["Al", 0.0615, 0.8485, 0.863], ["O", 0.5282, 0.0088, 0.4745], ["Ga", 0.9712, 0.3002, 0.9155], ["Ga", 0.7312, 0.4268, 0.9104], ["N", 0.5226, 0.1867, 0.9438], ["O", 0.2543, 0.8121, 0.5583], ["O", 0.5194, 0.8763, 0.559], ["O", 0.879, 0.8598, 0.9881], ["Al", 0.9149, 0.6781, 0.5087], ["O", 0.2916, 0.8155, 0.7425], ["O", 0.5805, 0.4676, 0.8834], ["O", 0.6488, 0.1125, 0.6439], ["O", 0.5286, 0.4439, 0.5432], ["Ga", 0.9023, 0.3805, 0.5012], ["O", 0.0301, 0.6857, 0.9615], ["Al", 0.8581, 0.8994, 0.4928], ["O", 0.1572, 0.0442, 0.5401], ["O", 0.6871, 0.623, 0.8026], ["Ga", 0.5471, 0.1964, 0.6069], ["O", 0.1238, 0.1247, 0.4377], ["O", 0.3813, 0.8711, 0.9921], ["Ga", 0.6779, 0.3978, 0.6688], ["Al", 0.3226, 0.593, 0.6532], ["Ga", 0.8207, 0.162, 0.6284], ["O", 0.1907, 0.7124, 0.4608], ["O", 0.0032, 0.1944, 0.6138], ["N", 0.0734, 0.7256, 0.7412], ["O", 0.6951, 0.8735, 0.8092], ["N", 0.8006, 0.7537, 0.4748], ["N", 0.4882, 0.9447, 0.8896], ["Ga", 0.5681, 0.517, 0.5956], ["O", 0.8902, 0.6561, 0.5615], ["N", 0.1543, 0.2759, 0.67], ["Al", 0.2242, 0.8436, 0.6162], ["Al", 0.7585, 0.6945, 0.6537], ["N", 0.9267, 0.7274, 0.8373], ["Ga", 0.1882, 0.4389, 0.5736], ["O", 0.9164, 0.1768, 0.7657], ["Ga", 0.5819, 0.0065, 0.5283], ["O", 0.8833, 0.4977, 0.742], ["Al", 0.6047, 0.8566, 0.9211], ["O", 0.0407, 0.5015, 0.6742], ["O", 0.0015, 0.4678, 0.9058], ["O", 0.8002, 0.2722, 0.9137], ["Ga", 0.5393, 0.6222, 0.9062], ["Ga", 0.1429, 0.3733, 0.8007], ["O", 0.1499, 0.1976, 0.8049], ["Al", 0.2804, 0.2852, 0.6289], ["O", 0.6706, 0.1227, 0.8589], ["O", 0.9966, 0.8259, 0.5143], ["N", 0.7204, 0.2284, 0.4842], ["O", 0.3019, 0.4527, 0.6235], ["O", 0.7785, 0.4236, 0.5385], ["O", 0.391, 0.1683, 0.6369], ["O", 0.5482, 0.7986, 0.744], ["O", 0.8925, 0.3722, 0.9902], ["O", 0.7531, 0.1904, 0.5747], ["O", 0.0734, 0.0272, 0.7346], ["Ga", 0.1121, 0.0711, 0.9284], ["Ga", 0.7251, 0.5463, 0.7517], ["O", 0.9604, 0.2284, 0.5238], ["O", 0.7313, 0.7031, 0.7123], ["Ga", 0.9532, 0.8839, 0.6425], ["O", 0.2958, 0.2396, 0.4798], ["O", 0.3224, 0.1078, 0.87], ["O", 0.4277, 0.6795, 0.4996], ["O", 0.4689, 0.6595, 0.5846], ["O", 0.4598, 0.6797, 0.6601], ["O", 0.3627, 0.8745, 0.4382], ["O", 0.7314, 0.519, 0.9568], ["O", 0.8409, 0.3173, 0.6571], ["O", 0.2657, 0.3731, 0.8428], ["O", 0.5591, 0.3616, 0.6252], ["Al", 0.5188, 0.7954, 0.6155], ["Al", 0.006, 0.3569, 0.6455], ["Ga", 0.6752, 0.1329, 0.9169], ["N", 0.875, 0.3756, 0.4434], ["Ga", 0.5969, 0.1104, 0.6996], ["Ga", 0.1511, 0.8787, 0.7175], ["O", 0.3831, 0.3635, 0.9836], ["O", 0.0184, 0.1958, 0.9607], ["O", 0.3602, 0.3088, 0.7403], ["O", 0.8685, 0.8777, 0.7494], ["Al", 0.0996, 0.5818, 0.9295], ["N", 0.5121, 0.1691, 0.5482], ["Ga", 0.426, 0.9109, 0.7527], ["N", 0.2318, 0.2696, 0.5722], ["O", 0.7603, 0.9912, 0.5249], ["O", 0.3943, 0.6078, 0.8722], ["Ga", 0.1641, 0.5784, 0.4894]]}, "structure_after_r2scan": {"lattice_angstrom": [[10.88, 0.0, 0.0], [0.0, 10.88, 0.0], [0.0, 0.0, 31.918]], "sites_fractional": [["Si", 0.0103, 0.0385, 0.422], ["Si", 0.2373, 0.2205, 0.4317], ["Si", 0.9703, 0.4923, 0.4273], ["Si", 0.2645, 0.7767, 0.4223], ["Si", 0.4755, 0.9727, 0.4272], ["Si", 0.7602, 0.2747, 0.431], ["Si", 0.5256, 0.514, 0.4237], ["Si", 0.7314, 0.7209, 0.432], ["Si", 0.1352, 0.3825, 0.3914], ["Si", 0.3759, 0.1226, 0.3853], ["Si", 0.1176, 0.8829, 0.3833], ["Si", 0.3769, 0.6272, 0.3849], ["Si", 0.6258, 0.3714, 0.3828], ["Si", 0.8655, 0.139, 0.3825], ["Si", 0.6274, 0.869, 0.3881], ["Si", 0.8702, 0.6298, 0.3834], ["Si", 0.0025, 0.2592, 0.3428], ["Si", 0.2495, 0.0018, 0.3408], ["Si", 0.9994, 0.7514, 0.3412], ["Si", 0.2517, 0.5007, 0.3428], ["Si", 0.4981, 0.2475, 0.3414], ["Si", 0.7479, 0.9986, 0.3427], ["Si", 0.5038, 0.7512, 0.3417], ["Si", 0.7506, 0.4991, 0.3406], ["Si", 0.125, 0.125, 0.2982], ["Si", 0.375, 0.375, 0.2982], ["Si", 0.125, 0.625, 0.2982], ["Si", 0.375, 0.875, 0.2982], ["Si", 0.625, 0.125, 0.2982], ["Si", 0.875, 0.375, 0.2982], ["Si", 0.625, 0.625, 0.2982], ["Si", 0.875, 0.875, 0.2982], ["Si", 0.0, 0.0, 0.2556], ["Si", 0.25, 0.25, 0.2556], ["Si", 0.0, 0.5, 0.2556], ["Si", 0.25, 0.75, 0.2556], ["Si", 0.5, 0.0, 0.2556], ["Si", 0.75, 0.25, 0.2556], ["Si", 0.5, 0.5, 0.2556], ["Si", 0.75, 0.75, 0.2556], ["Si", 0.125, 0.375, 0.213], ["Si", 0.375, 0.125, 0.213], ["Si", 0.125, 0.875, 0.213], ["Si", 0.375, 0.625, 0.213], ["Si", 0.625, 0.375, 0.213], ["Si", 0.875, 0.125, 0.213], ["Si", 0.625, 0.875, 0.213], ["Si", 0.875, 0.625, 0.213], ["Si", 0.0, 0.25, 0.1704], ["Si", 0.25, 0.0, 0.1704], ["Si", 0.0, 0.75, 0.1704], ["Si", 0.25, 0.5, 0.1704], ["Si", 0.5, 0.25, 0.1704], ["Si", 0.75, 0.0, 0.1704], ["Si", 0.5, 0.75, 0.1704], ["Si", 0.75, 0.5, 0.1704], ["Si", 0.125, 0.125, 0.1278], ["Si", 0.375, 0.375, 0.1278], ["Si", 0.125, 0.625, 0.1278], ["Si", 0.375, 0.875, 0.1278], ["Si", 0.625, 0.125, 0.1278], ["Si", 0.875, 0.375, 0.1278], ["Si", 0.625, 0.625, 0.1278], ["Si", 0.875, 0.875, 0.1278], ["Si", 0.9997, 0.9997, 0.0838], ["Si", 0.2545, 0.2458, 0.0853], ["Si", 0.0044, 0.498, 0.0852], ["Si", 0.2491, 0.749, 0.0832], ["Si", 0.5053, 0.999, 0.0847], ["Si", 0.7464, 0.2468, 0.0844], ["Si", 0.5031, 0.497, 0.0832], ["Si", 0.7488, 0.7477, 0.0857], ["Si", 0.1313, 0.3703, 0.0426], ["Si", 0.3853, 0.128, 0.0422], ["Si", 0.1268, 0.8792, 0.0393], ["Si", 0.3731, 0.618, 0.0402], ["Si", 0.6253, 0.3671, 0.0385], ["Si", 0.8598, 0.113, 0.0411], ["Si", 0.6245, 0.8678, 0.0415], ["Si", 0.876, 0.6238, 0.0443], ["Si", 0.9761, 0.2621, 0.0079], ["Si", 0.2813, 0.9881, 0.9998], ["Si", 0.979, 0.7649, 0.0016], ["Si", 0.2741, 0.4701, 0.997], ["Si", 0.4841, 0.2614, 0.9919], ["Si", 0.7625, 0.963, 0.9938], ["Si", 0.4776, 0.7641, 0.9993], ["Si", 0.7781, 0.4765, 0.002], ["Al", 0.1182, 0.908, 0.5421], ["O", 0.6986, 0.0238, 0.7298], ["Ga", 0.9744, 0.8085, 0.7855], ["Ga", 0.2187, 0.6431, 0.7502], ["O", 0.4468, 0.9906, 0.8044], ["Al", 0.3738, 0.5016, 0.8312], ["O", 0.258, 0.5126, 0.5232], ["O", 0.7172, 0.3959, 0.7858], ["O", 0.6308, 0.6093, 0.4406], ["Al", 0.4073, 0.7723, 0.5404], ["O", 0.6549, 0.7505, 0.8816], ["Al", 0.0425, 0.0928, 0.788], ["Al", 0.2165, 0.2315, 0.8563], ["O", 0.2183, 0.5216, 0.9532], ["Al", 0.7907, 0.172, 0.5266], ["O", 0.1981, 0.7022, 0.6305], ["O", 0.1406, 0.4651, 0.7523], ["N", 0.1857, 0.9756, 0.6643], ["O", 0.1294, 0.6883, 0.8822], ["N", 0.991, 0.5475, 0.4828], ["O", 0.0677, 0.9019, 0.5965], ["O", 0.4469, 0.0405, 0.7088], ["O", 0.4755, 0.4373, 0.4668], ["Ga", 0.8494, 0.5223, 0.5822], ["O", 0.7854, 0.4982, 0.8611], ["Al", 0.7007, 0.8674, 0.7503], ["O", 0.6623, 0.8223, 0.6328], ["N", 0.9287, 0.7353, 0.6552], ["Al", 0.4074, 0.091, 0.9213], ["N", 0.0238, 0.4683, 0.595], ["Ga", 0.3149, 0.182, 0.5311], ["N", 0.7246, 0.5557, 0.6254], ["Ga", 0.8748, 0.355, 0.7761], ["O", 0.3843, 0.9016, 0.6254], ["O", 0.0326, 0.9497, 0.8158], ["Ga", 0.8735, 0.0453, 0.7262], ["Ga", 0.3535, 0.0344, 0.6605], ["O", 0.2906, 0.5639, 0.7033], ["Al", 0.2652, 0.7056, 0.8533], ["Ga", 0.0796, 0.1224, 0.664], ["Al", 0.6486, 0.4832, 0.828], ["O", 0.6192, 0.2841, 0.7118], ["N", 0.5916, 0.5154, 0.714], ["Ga", 0.2305, 0.3928, 0.7096], ["O", 0.0378, 0.9547, 0.9049], ["Ga", 0.9697, 0.6314, 0.7078], ["Ga", 0.0707, 0.1945, 0.5595], ["N", 0.2654, 0.0594, 0.952], ["Al", 0.3599, 0.9716, 0.8514], ["Ga", 0.0365, 0.6327, 0.6212], ["Ga", 0.547, 0.6809, 0.705], ["O", 0.9825, 0.4172, 0.8174], ["Al", 0.4212, 0.5302, 0.5093], ["N", 0.9105, 0.051, 0.6671], ["O", 0.2739, 0.6172, 0.805], ["N", 0.7012, 0.9858, 0.9452], ["Ga", 0.5104, 0.3862, 0.7437], ["Ga", 0.941, 0.5565, 0.8529], ["Ga", 0.5982, 0.9984, 0.8408], ["O", 0.0917, 0.2223, 0.8896], ["O", 0.4985, 0.4532, 0.8017], ["O", 0.2414, 0.8629, 0.8478], ["N", 0.534, 0.7339, 0.951], ["O", 0.9232, 0.0181, 0.4623], ["Ga", 0.5646, 0.3137, 0.5067], ["Al", 0.7439, 0.7496, 0.8361], ["Al", 0.0614, 0.8538, 0.8652], ["O", 0.5272, 0.0204, 0.4715], ["Ga", 0.9683, 0.3129, 0.9173], ["Ga", 0.7205, 0.429, 0.91], ["N", 0.5225, 0.1982, 0.9439], ["O", 0.2565, 0.8281, 0.5567], ["O", 0.5165, 0.8839, 0.5564], ["O", 0.8769, 0.8668, 0.988], ["Al", 0.9198, 0.6928, 0.5101], ["O", 0.2907, 0.8301, 0.7424], ["O", 0.5736, 0.4765, 0.8818], ["O", 0.6451, 0.1245, 0.6438], ["O", 0.5152, 0.4457, 0.5439], ["Ga", 0.8858, 0.3963, 0.4999], ["O", 0.0224, 0.6941, 0.9601], ["Al", 0.8513, 0.914, 0.4933], ["O", 0.1665, 0.0637, 0.5368], ["O", 0.6844, 0.6323, 0.8019], ["Ga", 0.5594, 0.212, 0.6009], ["O", 0.1238, 0.1244, 0.4389], ["O", 0.3774, 0.8751, 0.991], ["Ga", 0.6776, 0.4117, 0.6677], ["Al", 0.318, 0.6056, 0.6505], ["Ga", 0.8169, 0.172, 0.6301], ["O", 0.1906, 0.7226, 0.4631], ["O", 0.9962, 0.1957, 0.6119], ["N", 0.0722, 0.7382, 0.7404], ["O", 0.6919, 0.884, 0.8085], ["N", 0.7975, 0.7631, 0.478], ["N", 0.4872, 0.9571, 0.8891], ["Ga", 0.5748, 0.5224, 0.5922], ["O", 0.9207, 0.6703, 0.5654], ["N", 0.15, 0.2892, 0.6675], ["Al", 0.2248, 0.8596, 0.6149], ["Al", 0.7578, 0.7098, 0.6516], ["N", 0.9222, 0.731, 0.837], ["Ga", 0.1825, 0.4476, 0.571], ["O", 0.914, 0.186, 0.7664], ["Ga", 0.5722, 0.0163, 0.5257], ["O", 0.881, 0.5132, 0.74], ["Al", 0.6009, 0.8653, 0.9214], ["O", 0.0382, 0.5199, 0.6722], ["O", 0.0037, 0.4804, 0.9031], ["O", 0.7988, 0.2797, 0.914], ["Ga", 0.5351, 0.6313, 0.9059], ["Ga", 0.1387, 0.3795, 0.7995], ["O", 0.1467, 0.205, 0.8058], ["Al", 0.2787, 0.2964, 0.6262], ["O", 0.6751, 0.1308, 0.8599], ["O", 0.9935, 0.8457, 0.5154], ["N", 0.7071, 0.2496, 0.4829], ["O", 0.2973, 0.4645, 0.6213], ["O", 0.7769, 0.4576, 0.537], ["O", 0.3901, 0.1812, 0.6338], ["O", 0.5455, 0.8117, 0.7426], ["O", 0.8921, 0.3786, 0.9889], ["O", 0.7376, 0.2049, 0.5782], ["O", 0.0678, 0.0332, 0.7372], ["Ga", 0.111, 0.0826, 0.9294], ["Ga", 0.7222, 0.5582, 0.7503], ["O", 0.9419, 0.2398, 0.5248], ["O", 0.7268, 0.7172, 0.7094], ["Ga", 0.9556, 0.8998, 0.6408], ["O", 0.2958, 0.2459, 0.4783], ["O", 0.3223, 0.1222, 0.8701], ["O", 0.4251, 0.6817, 0.4977], ["O", 0.471, 0.6682, 0.5823], ["O", 0.4541, 0.6941, 0.6583], ["O", 0.3612, 0.8799, 0.4396], ["O", 0.725, 0.5211, 0.9564], ["O", 0.8421, 0.3289, 0.6575], ["O", 0.2619, 0.3847, 0.8412], ["O", 0.5617, 0.3728, 0.6243], ["Al", 0.5163, 0.806, 0.6129], ["Al", 0.0043, 0.3749, 0.6457], ["Ga", 0.675, 0.14, 0.9184], ["N", 0.876, 0.3765, 0.4422], ["Ga", 0.5964, 0.1235, 0.699], ["Ga", 0.1505, 0.8928, 0.7177], ["O", 0.379, 0.3694, 0.9832], ["O", 0.016, 0.2037, 0.9612], ["O", 0.3598, 0.3221, 0.7356], ["O", 0.8648, 0.8837, 0.7498], ["Al", 0.0991, 0.5955, 0.9286], ["N", 0.494, 0.175, 0.544], ["Ga", 0.4249, 0.9251, 0.7522], ["N", 0.2214, 0.2787, 0.5708], ["O", 0.7519, 0.0115, 0.5242], ["O", 0.3923, 0.6203, 0.8703], ["Ga", 0.1586, 0.5736, 0.4815]]}, "definitions": "The barrier for holes is the channel's valence edge less the insulator's, and that for electrons is the insulator's conduction edge less the channel's. By our own rule, the glass's valence edge passes over one filled level for every 20 anions, which in oxides usually puts it 0.2 to 0.7 eV under the highest, and with nitrogen can put it further. Its conduction edge passes over up to as many empty levels that are spread over fewer than ten atoms.", "notes_on_the_results": {"why_null": "Most of this design's stacks have no gap, so charge can cross their interfaces and pin the line-up. The mean barriers are left null, as are those of each stack with no gap."}, "run_times": ["r²SCAN and HSE06 on the channel's crystal in our DFT code (8 atoms): 26 s on 16 vCPUs (Intel Xeon).", "melt, quench and vibrations of the glass with PET-MAD, 6 runs (130 atoms): 3,123 to 5,122 s each on 4 vCPUs (AMD EPYC).", "r²SCAN relaxation of the glass in our DFT code, 6 runs (130 atoms): 196 to 687 s each on 16 vCPUs (AMD EPYC).", "levels of the glass in our DFT code, once with HSE06 and twice with dielectric-dependent PBE0, 6 runs (130 atoms): 336 to 909 s each on 16 vCPUs (AMD EPYC, Intel Xeon).", "melt and quench of the insulator on the channel with PET-MAD, 10 runs (244 atoms): 573 to 1,745 s each on 16 vCPUs (AMD EPYC, Intel Xeon).", "r²SCAN relaxation of the stack in our DFT code, 10 runs (244 atoms): 119 to 172 s each on 16 vCPUs (AMD EPYC, Intel Xeon)."]}